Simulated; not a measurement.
{"formula": "MoPt2", "space_group": "Cmcm", "property": "electric field gradients and quadrupole couplings", "method": {"name": "r²SCAN", "program": "dft", "known_error": "These runs use's own PAW data, which differ from the ground state's."}, "notes": ["The gradients are for atoms at rest. Vzz is the tensor's principal value of largest size. A coupling is the size of eQVzz/h, for the isotope's tabulated quadrupole moment Q (Stone, IAEA, INDC(NDS)-0833, 2021). A site's number counts its element's sites in the structure's order.", "Spin–orbit coupling is left out, which can move the gradients at and beside Pt. In our tests it moved some heavy elements' by next to nothing, and Bi's in Bi₂Se₃ by over half."], "caution": "Some of these results are doubtful; see the notes after them.", "values": {"sites": {"Mo": {"Vzz_1e21_V_per_m2": 1.64, "asymmetry": 0.71, "isotope": "95Mo", "quadrupole_coupling_size_MHz": 0.871, "highest_NQR_line_MHz": 0.242}, "Pt1": {"Vzz_1e21_V_per_m2": 2.23, "asymmetry": 0.77, "Vzz_axis": "along b"}, "Pt2": {"Vzz_1e21_V_per_m2": -3.58, "asymmetry": 0.08, "Vzz_axis": "along a (towards a neighbouring Pt)"}}}, "structure": {"cell": {"a": 2.754, "b": 14.625, "c": 4.505}, "sites": [["Mo", "4c", 0, 0.1144, 0.25], ["Pt", "4c", 0, 0.4486, 0.25], ["Pt", "4c", 0, 0.7795, 0.25]], "relaxed_in": "r²SCAN", "starting_structure": "a calculated one from the Alexandria database"}, "ground_state": {"method": "r²SCAN", "program": "dft", "energy_above_hull_meV_per_atom": 28, "magnetic_order": "none"}, "notes_on_the_results": {"notes": ["At Pt1, a coarser mesh of k-points changes the gradient by 7%.", "By Löwdin's projections in the DFT code, Pt1's d orbitals hold 8.84 electrons, and dxy + dx²−y² − (dxz + dyz)/2 − dz² is −0.02, with z along the axis of Vzz; Pt2's d orbitals hold 8.89 electrons, and dxy + dx²−y² − (dxz + dyz)/2 − dz² is −0.07, with z along the axis of Vzz. These counts move charge from anions to cations, so they compare only between sites with like neighbours, and to about 0.03 electron. A positive imbalance makes Vzz more positive, but uneven p orbitals, which aren't counted, often outweigh it.", "The gradient at Pt1 and Pt2 is what is left of large parts that cancel.", "At Mo, a coarser mesh of k-points may change the gradient by up to a quarter, or by 0.04 × 10²¹ V/m² where it is small.", "We haven't compared a gradient at Pt1 and Pt2 with measurement, so the known error doesn't cover it.", "The remaining notes are on the crystal's structure and ground state.", "The crystal lies 28 meV per atom above another structure of this formula, one from the Materials Project in space group Immm."]}, "run_times": {"this_property": ["r²SCAN single point with electric field gradients (6 atoms, 4,160 k-points): 70 s on 4 vCPUs (Intel Xeon).", "r²SCAN single point with electric field gradients on a coarser k-mesh as a check (6 atoms, 2,304 k-points): 86 s on 4 vCPUs (Intel Xeon).", "r²SCAN single point (6 atoms, 960 k-points): 18 s on 4 vCPUs (AMD EPYC).", "Together these used 12 vCPU-minutes."]}}